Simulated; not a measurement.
{"formula": "TlGdAgTe3", "space_group": "Cmcm", "property": "Bader charges", "method": {"name": "r²SCAN+rVV10, with Bader's analysis of the density", "program": "our DFT code", "known_error": "In our tests on over 100 crystals, our DFT code's and VASP's mean charges of an element differed by 0.01 e in the median, and by about 0.3 e at most, in perchlorates, where our DFT code's match a calculation with all the electrons."}, "notes": ["Sites are numbered by element in the order of the structure's list, and are given only where an element's atoms differ by 0.05 e or more.", "A Bader charge is not an oxidation state: in a salt it's usually smaller, and in an alloy it also counts how the atoms share the space.", "Our own script averages the atoms' charges, and gives any maximum of the density on a bond between two like atoms of a non-metal or metalloid to those atoms.", "Electrons between the atoms, as in an electride, count as an atom's unless the density has a maximum there.", "The values leave out spin–orbit coupling."], "caution": "The crystal's structure or ground state is in some doubt; see the notes after the results.", "structure": {"cell": {"a": 4.261, "b": 15.079, "c": 11.495}, "sites": [["Tl", "4c", 0, 0.2408, 0.25], ["Ag", "4c", 0, 0.5374, 0.25], ["Gd", "4a", 0, 0, 0], ["Te", "4c", 0, 0.9188, 0.25], ["Te", "8f", 0, 0.3573, 0.5522]], "relaxed_in": "r²SCAN+rVV10", "starting_structure": "a calculated one from the Open Quantum Materials Database"}, "values": {"mean_charges_e": {"Tl": 0.52, "Ag": -0.01, "Gd": 1.69, "Te": -0.73}, "charges_of_unlike_sites_e": {"Te1": -0.64, "Te2": -0.78}, "mean_basin_volumes_Å3": {"Tl": 29.4, "Ag": 21.8, "Gd": 18.4, "Te": 38.4}}, "ground_state": {"method": "r²SCAN+rVV10", "program": "our DFT code", "energy_above_hull_meV_per_atom": 62, "magnetic_order": "antiferromagnetic", "kind_of_order_is_decided_in_this_method": false}, "notes_on_the_results": {"notes": ["The remaining notes are on the crystal's structure and ground state.", "The magnetic order is undecided, since the lowest states are too close to rank with confidence.", "r²SCAN+rVV10 can choose the wrong magnetic order in a metal."]}, "run_times": {"this_property": ["Our DFT code, r²SCAN+rVV10 single point with Bader charges (24 atoms, 160 k-points, spin-polarised): 9.3 min on 16 vCPUs (Intel Xeon)."]}}